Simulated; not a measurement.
{"formula": "Ca2Fe12As7", "space_group": "Pm", "property": "magnetic ground state among collinear orders", "method": {"name": "r²SCAN", "program": "dft", "known_error": "On metals of V to Ni other than oxides and halides in our tests, it told rightly whether a magnet has a net moment or is an antiferromagnet in 82 of 96, made strong magnets' net moments 14% too large on average, and gave moments to 13 of 22 that have no magnetic order. Its competing phases and elements may have used any of our builds. Put on one zero, their energies agreed within 0.13 meV per atom in nine of ten, but about one magnetic run in fifty ended in another state."}, "notes": ["The moments are spins alone, and a site's is that within a sphere whose radius is about 0.4 of its atom's shortest bond.", "A label such as Fe2 counts that element's sites, in the structure's order.", "r²SCAN puts the magnetic metals Cr, Fe and Co too low in energy beside many of their compounds, so one that has been made can seem unstable, most of all where that element is among its competing phases.", "Plain r²SCAN's moments in the antiferromagnetic metals that we tested were about right where the measured ones are large, but 1 to 2 μB too high where those are about 2 μB or less. Plain r²SCAN also gives moments, small or large, to many metals that have no magnetic order."], "caution": "Some of these results are doubtful; see the notes after them.", "structure": {"cell": {"a": 9.865, "b": 3.664, "c": 9.899, "beta": 119.14}, "sites": [["Ca", "1a", 0, 0, 0], ["Ca", "1b", 0.3217, 0.5, 0.6559], ["Fe", "1a", 0.0997, 0, 0.3676], ["Fe", "1a", 0.2618, 0, 0.8813], ["Fe", "1a", 0.3852, 0, 0.2151], ["Fe", "1a", 0.6175, 0, 0.7167], ["Fe", "1a", 0.766, 0, 0.1623], ["Fe", "1a", 0.8171, 0, 0.6098], ["Fe", "1b", 0.0461, 0.5, 0.7542], ["Fe", "1b", 0.2351, 0.5, 0.285], ["Fe", "1b", 0.5422, 0.5, 0.1309], ["Fe", "1b", 0.585, 0.5, 0.4863], ["Fe", "1b", 0.7006, 0.5, 0.9502], ["Fe", "1b", 0.8686, 0.5, 0.4024], ["As", "1a", 0.0628, 0, 0.5956], ["As", "1a", 0.3834, 0, 0.4626], ["As", "1a", 0.5186, 0, 0.9105], ["As", "1a", 0.658, 0, 0.3389], ["As", "1b", 0.2476, 0.5, 0.0363], ["As", "1b", 0.8004, 0.5, 0.7657], ["As", "1b", 0.9516, 0.5, 0.2023]], "relaxed_in": "r²SCAN", "starting_structure": "a guess, made by putting other elements into another crystal's structure, and relaxing or resizing it with learned potentials"}, "values": {"magnetic_order": "antiferromagnetic", "kind_of_order_is_decided_in_this_method": true, "net_moment_μB_per_formula_unit": 0.0, "site_moments_μB": {"Fe2": [2.74, -2.74], "Fe4": [2.85, -2.85], "Fe1": [2.63, -2.63], "Fe6": [2.65, -2.65], "Fe5": [2.76, -2.76], "Fe3": [2.62, -2.62], "Fe11": [2.72, -2.72], "Fe8": [2.7, -2.7], "Fe7": [2.75, -2.75], "Fe10": [3.09, -3.09], "Fe12": [2.97, -2.97], "Fe9": [3.04, -3.04]}, "list_of_orders": [{"order": "the ground state's order (spins opposed in none of the Fe–Fe pairs at 2.65 Å, 2/9 at 2.76 Å and 2/3 at 5.26 Å)", "energy_meV_per_magnetic_atom": -46}, {"order": "spins opposed in none of the Fe–Fe pairs at 2.65 Å, 2/9 at 2.76 Å and none at 5.26 Å", "energy_meV_per_magnetic_atom": -40}, {"order": "spins opposed in none of the Fe–Fe pairs at 2.65 Å, 2/3 at 2.76 Å and 2/3 at 5.26 Å", "energy_meV_per_magnetic_atom": -0.2}, {"order": "parallel spins", "energy_meV_per_magnetic_atom": 0}, {"order": "spins opposed in all of the Fe–Fe pairs at 2.65 Å, 1/3 at 2.76 Å and all at 5.26 Å", "energy_meV_per_magnetic_atom": 52}]}, "ground_state": {"method": "r²SCAN", "program": "dft", "energy_above_hull_meV_per_atom": 66}, "notes_on_the_results": {"notes": ["By their coarse meshes of k-points, the list's energies can be several meV off.", "The crystal's relaxation began in space group P-6 with 21 atoms in the primitive cell, and didn't keep that symmetry.", "Spins are parallel out to 2.82 Å, and opposed in all of the Fe1–Fe5 pairs at 2.91 Å and in all of the Fe2–Fe3 pairs at 2.91 Å.", "This is the lowest state found from 17 collinear starts. The list's distances and energies, per Fe, are from rougher runs with fewer k-points, on the structure relaxed from parallel spins. With the two compared states relaxed and with the full k-points, this state lies 63 meV per Fe below parallel spins. The list leaves out further states, from +50 up.", "By our own fit to the orders' energies, the couplings compete. So a non-collinear order, which this search leaves out, is likely to be lower."]}}